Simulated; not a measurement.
{"formula": "C12H12Br2CdN2O2", "space_group": "P-1", "property": "Bader charges", "method": {"name": "r²SCAN+rVV10, with Bader's analysis of the density", "program": "our DFT code", "known_error": "In our tests on over 100 crystals, our DFT code's and VASP's mean charges of an element differed by 0.01 e in the median, and by about 0.3 e at most, in perchlorates, where our DFT code's match a calculation with all the electrons."}, "notes": ["Sites are numbered by element in the order of the structure's list, and are given only where an element's atoms differ by 0.05 e or more.", "A Bader charge is not an oxidation state: in a salt it's usually smaller, and in an alloy it also counts how the atoms share the space.", "Our own script averages the atoms' charges, and gives any maximum of the density on a bond between two like atoms of a non-metal or metalloid to those atoms.", "The remaining notes are on the crystal's structure and ground state.", "The gap in r²SCAN+rVV10 is typically 20 to 30% too narrow, by our tests."], "values": {"mean_charges_e": {"N": -1.24, "H": 0.07, "Cd": 1.16, "C": 0.33, "O": -1.12, "Br": -0.6}, "charges_of_unlike_sites_e": {"C1": 0.4, "C2": 0.32, "C3": 1.29, "C4": 0.0, "C5": 0.01, "C6": -0.02}, "mean_basin_volumes_Å3": {"N": 14.4, "H": 5.8, "Cd": 16.4, "C": 8.6, "O": 14.1, "Br": 33.7}}, "structure": {"cell": {"a": 4.011, "b": 7.966, "c": 9.972, "alpha": 83.56, "beta": 83.28, "gamma": 84.32}, "sites": [["N", "2i", 0.0224, 0.2136, 0.7972], ["H", "2i", 0.0359, 0.6003, 0.0653], ["H", "2i", 0.0717, 0.909, 0.6873], ["H", "2i", 0.1689, 0.4154, 0.332], ["H", "2i", 0.1951, 0.5907, 0.7535], ["H", "2i", 0.3896, 0.6125, 0.1505], ["H", "2i", 0.3374, 0.7063, 0.5263], ["Cd", "1a", 0, 0, 0], ["C", "2i", 0.0242, 0.508, 0.7216], ["C", "2i", 0.1151, 0.6182, 0.1634], ["C", "2i", 0.1921, 0.2382, 0.6802], ["C", "2i", 0.264, 0.9472, 0.6072], ["C", "2i", 0.3555, 0.1132, 0.5914], ["C", "2i", 0.409, 0.8349, 0.5164], ["O", "2i", 0.2161, 0.4004, 0.6263], ["Br", "2i", 0.4208, 0.188, 0.1024]], "relaxed_in": "r²SCAN+rVV10", "starting_structure": "a measured one from the Crystallography Open Database"}, "ground_state": {"method": "r²SCAN+rVV10", "program": "our DFT code", "energy_above_hull_meV_per_atom": 217, "magnetic_order": "none"}, "run_times": {"this_property": ["Our DFT code, r²SCAN+rVV10 single point with Bader charges (31 atoms, 144 k-points): 19 s on 16 vCPUs (AMD EPYC)."]}}